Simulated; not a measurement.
{"conductor": "CoSi2 (fluorite)", "space_group": "Fm-3m (225)", "shape": "a free-standing (110) film", "atoms_in_the_bare_cut's_repeat": "Co4Si8", "cover_on_the_upper_face": "H", "nominal_thickness_nm_at_r²SCAN's_lattice": 0.75, "series": ["The (110) films of CoSi2 (fluorite), with H on the upper face", "Covers on the 0.75 nm (110) film of CoSi2 (fluorite)"], "about": "The ballistic conductance counts the channels that are open along the current, with the atoms at rest. It's the most that this perfect periodic structure could pass, with ideal contacts, and isn't a resistivity: a real line conducts far less once it's longer than a mean free path, and roughness can scatter its surface's states most.", "method": "Plane-wave PAW DFT in VASP, in r²SCAN, PBEsol and RPBE, at 450 eV, with the datasets H, Si and Co, about 13 Å of vacuum and no dipole correction. The structure is r²SCAN's, and in PBEsol and RPBE it's scaled evenly to that method's own bulk volume, without being relaxed again. The self-consistent run, which gives the work function, has a Gaussian smearing of 0.06 eV, and k-points that span 60 Å or more. In its fixed potential we took the bands and their slopes at 1864 k-points in r²SCAN, on a mesh that is 3 times as fine near the Fermi level. Our own script then continued each level linearly across its cell of that mesh, found the chemical potential at 300 K, and averaged the number of open channels over the electrons' energies. The bulk's values are calculated likewise, along the same direction. The nominal thickness is that of a layer that holds the conductor's atoms at the bulk's mean volume for an atom. The adsorption energy is over the bare film and half of a molecule of H2, at 0 K and with no zero-point energy, so a negative one binds. 1 fΩ m² is 10⁻¹⁵ Ω m², and one quantum is 77.5 µS.", "structure_found_by": "It's a flat cut through the crystal. It keeps r²SCAN's bulk lattice along its plane, in the shortest repeat. PBEsol relaxed all its atoms, both as cut and from a shaken start with no symmetry. The shaken one ended no lower, to within 5 meV, so r²SCAN then relaxed the other. Longer repeats and other packings weren't searched, so it needn't be the lowest form, and a real film might reconstruct or break up. One H atom in each repeat was then set on the upper face at 6 places in turn, and the whole film was shaken and relaxed in PBEsol. Those ended up to 0.26 eV apart, and r²SCAN relaxed the lowest, in any symmetry that it nearly had and that cost it no energy. It did the same for the next that was over 0.02 eV higher, and this is the lower of the two. Other coverages, other orders and starts beneath the face weren't tried. The cover has one atom in each repeat of the bare film, or 5.0 per nm². It's perfectly ordered, so it changes the bands but scatters nothing. Its atoms lie 3.8 Å apart, in rows that are 5.3 Å apart and run at 0° to [1-10] and 90° to [001]. r²SCAN's relaxation has 0.1 eV of smearing, and k-points that span 40 Å or more. With those it also tried a start with parallel moments and one with mixed signs. No moment of 0.1 μB stayed that lowers the cell by 3 meV, so the final runs start with no spin.", "tests": "Our sums gave free electrons' exact conductance within 1% in one, two and three dimensions, but they can miscount at a node or a small gap, usually upwards, unless the mesh there is very fine. Several metals' bulk conductances are within about 1% of those that a second code, our DFT code, gave by another method, and CoSi's and CuAl2's within 3%. A finer mesh moved most tested bulks' by at most about 1%. In seven films, of Cu, Ru, Mo, NiAl, MoP, CoSi and NbAs, a cutoff of 600 eV, 5 Å more vacuum, denser k-points or a finer mesh for the bands moved r²SCAN's conductance by at most 1.1%, its excess energy by 0.4% and its work function by 0.03 eV (0.7%). ", "lab_check": "The conductance hasn't been checked against measurements. The work functions missed our check, on 24 clean faces of ten elements, in films of 1.5 nm or more, against Derry, Kern and Worth's recommended values (as arXiv:1902.07811 quotes them). On average r²SCAN's were 0.28 eV (5.9%) off, PBEsol's 0.20 eV (4.2%) and RPBE's 0.41 eV (8.7%), mostly too low, where our mark was 5%. Their changes between faces were 38 to 43% off, against a mark of 35%, though about 89% had the right sign.", "results": {"r²SCAN": {"ballistic_conductance_along": {"[1-10]": {"in_quanta_of_2e2_over_h_per_nm_of_width": 6.65, "per_area_of_the_cross_section_per_fOhm_m2": 0.686, "the_bulk's_per_fOhm_m2": 0.799, "over_the_bulk's": 0.859, "over_the_bare_film's": 0.904, "quanta_with_the_chemical_potential_shifted_by_eV": {"-0.2": 6.26, "-0.1": 6.78, "+0.1": 6.18, "+0.2": 4.61}, "conductivity_over_the_bulk's_if_all_states_had_one_lifetime": 0.499}, "[001]": {"in_quanta_of_2e2_over_h_per_nm_of_width": 4.7, "per_area_of_the_cross_section_per_fOhm_m2": 0.484, "the_bulk's_per_fOhm_m2": 0.793, "over_the_bulk's": 0.611, "over_the_bare_film's": 0.724, "quanta_with_the_chemical_potential_shifted_by_eV": {"-0.2": 4.45, "-0.1": 5.18, "+0.1": 4.26, "+0.2": 3.65}, "conductivity_over_the_bulk's_if_all_states_had_one_lifetime": 0.245}}, "density_of_states_at_the_chemical_potential_per_eV_and_atom_of_the_conductor": 0.527, "the_bulk's_density_of_states": 0.32, "mean_of_the_two_faces'_work_functions_eV": 5.01, "adsorption_energy_eV_per_atom": -0.38}, "PBEsol": {"lengths_scaled_by": 0.9999, "ballistic_conductance_along": {"[1-10]": {"in_quanta_of_2e2_over_h_per_nm_of_width": 6.65, "per_area_of_the_cross_section_per_fOhm_m2": 0.686, "the_bulk's_per_fOhm_m2": 0.804, "over_the_bulk's": 0.853, "over_the_bare_film's": 0.899, "quanta_with_the_chemical_potential_shifted_by_eV": {"-0.2": 6.23, "-0.1": 6.84, "+0.1": 6.12, "+0.2": 4.42}, "conductivity_over_the_bulk's_if_all_states_had_one_lifetime": 0.486}, "[001]": {"in_quanta_of_2e2_over_h_per_nm_of_width": 4.81, "per_area_of_the_cross_section_per_fOhm_m2": 0.496, "the_bulk's_per_fOhm_m2": 0.806, "over_the_bulk's": 0.616, "over_the_bare_film's": 0.717, "quanta_with_the_chemical_potential_shifted_by_eV": {"-0.2": 4.52, "-0.1": 5.3, "+0.1": 4.43, "+0.2": 3.56}, "conductivity_over_the_bulk's_if_all_states_had_one_lifetime": 0.25}}, "density_of_states_at_the_chemical_potential_per_eV_and_atom_of_the_conductor": 0.564, "the_bulk's_density_of_states": 0.337, "mean_of_the_two_faces'_work_functions_eV": 4.99, "adsorption_energy_eV_per_atom": -0.44}, "RPBE": {"lengths_scaled_by": 1.0134, "ballistic_conductance_along": {"[1-10]": {"in_quanta_of_2e2_over_h_per_nm_of_width": 6.54, "per_area_of_the_cross_section_per_fOhm_m2": 0.665, "the_bulk's_per_fOhm_m2": 0.783, "over_the_bulk's": 0.849, "over_the_bare_film's": 0.901, "quanta_with_the_chemical_potential_shifted_by_eV": {"-0.2": 5.93, "-0.1": 6.67, "+0.1": 5.82, "+0.2": 4.2}, "conductivity_over_the_bulk's_if_all_states_had_one_lifetime": 0.474}, "[001]": {"in_quanta_of_2e2_over_h_per_nm_of_width": 4.74, "per_area_of_the_cross_section_per_fOhm_m2": 0.483, "the_bulk's_per_fOhm_m2": 0.787, "over_the_bulk's": 0.613, "over_the_bare_film's": 0.721, "quanta_with_the_chemical_potential_shifted_by_eV": {"-0.2": 4.26, "-0.1": 5.12, "+0.1": 4.28, "+0.2": 3.26}, "conductivity_over_the_bulk's_if_all_states_had_one_lifetime": 0.237}}, "density_of_states_at_the_chemical_potential_per_eV_and_atom_of_the_conductor": 0.608, "the_bulk's_density_of_states": 0.354, "mean_of_the_two_faces'_work_functions_eV": 4.82, "adsorption_energy_eV_per_atom": -0.17}}, "agreement_on_the_conductance_per_area": {"[1-10]": {"range_across_methods_as_percent_of_their_mean": 3, "it_is": "below the bulk's in every method"}, "[001]": {"range_across_methods_as_percent_of_their_mean": 3, "it_is": "below the bulk's in every method"}}, "inside_the_film": {"about": "In r²SCAN. The shares of the conductance along [1-10] weigh each state by its projections on the atoms' spheres, which favour d orbitals.", "layers": 4, "spacings_of_the_top_layers_in_the_bulk_and_here_A": [[1.878, 1.872], [1.878, 1.908], [1.878, 1.843]], "the_cover": {"atoms_per_nm2": 5.0, "height_over_the_conductor's_highest_atom_A": 0.92, "bonds_within_1.25_times_its_shortest_A": {"Co": [1.62], "Si": [1.67]}, "percent_of_the_conductance": 0.3}, "percent_of_the_conductance_by_layer_from_the_top": [["CoSi2", 25.5], ["CoSi2", 19.5], ["CoSi2", 20.8], ["CoSi2", 34.0]]}, "structure_in_r²SCAN": {"repeat_A": [[3.757, 0.0, 0.0], [0.0, 5.3132, 0.0]], "currents'_directions": {"[1-10]": [1.0, 0.0, 0.0], "[001]": [0.0, 1.0, 0.0]}, "atoms_A": [["Si", 0.027, 3.983, 7.401], ["Si", 0.025, 1.294, 7.407], ["Co", 1.904, 2.631, 7.304], ["Si", 1.909, 1.349, 9.211], ["Si", 1.906, 3.968, 9.165], ["Co", 0.028, -0.015, 9.265], ["Si", 0.054, 4.062, 11.2], ["Si", 0.031, 1.355, 11.079], ["Co", 1.931, 2.698, 11.085], ["Si", 1.932, 1.447, 12.966], ["Si", 1.903, 4.043, 12.96], ["Co", 0.079, 0.169, 13.054], ["H", -0.502, 1.359, 13.978]]}, "run_times": ["r²SCAN relaxation of a bulk crystal, in VASP, 2 runs (3 atoms): 20 to 49 s each on 16 vCPUs (AMD EPYC).", "r²SCAN bands of a bulk crystal, in VASP (3 atoms): 301 s on 32 vCPUs (AMD EPYC).", "PBEsol relaxation of a bulk crystal, in VASP, 2 runs (3 atoms): 12 to 26 s each on 16 vCPUs (AMD EPYC).", "PBEsol bands of a bulk crystal, in VASP (3 atoms): 138 s on 32 vCPUs (AMD EPYC).", "RPBE relaxation of a bulk crystal, in VASP, 2 runs (3 atoms): 9 to 20 s each on 16 vCPUs (AMD EPYC).", "RPBE bands of a bulk crystal, in VASP (3 atoms): 169 s on 32 vCPUs (AMD EPYC).", "PBEsol relaxation of a film, in VASP, 10 runs (12 to 13 atoms): 96 to 829 s each on 16 vCPUs (AMD EPYC).", "r²SCAN relaxation of a film, in VASP, 3 runs (12 to 13 atoms): 397 to 742 s each on 16 vCPUs (AMD EPYC).", "r²SCAN single point of a film, in VASP, 7 runs (12 to 13 atoms): 448 to 759 s each on 16 vCPUs (AMD EPYC, Intel Xeon).", "r²SCAN bands of a film, in VASP, 2 runs (12 to 13 atoms): 4,240 to 9,025 s each on 16 vCPUs (Intel Xeon).", "r²SCAN single point of a bulk crystal, in VASP (3 atoms): 218 s on 16 vCPUs (AMD EPYC).", "PBEsol bands of a film, in VASP, 2 runs (12 to 13 atoms): 2,248 to 4,265 s each on 16 vCPUs (Intel Xeon).", "PBEsol single point of a bulk crystal, in VASP (3 atoms): 67 s on 16 vCPUs (AMD EPYC).", "RPBE bands of a film, in VASP, 2 runs (12 to 13 atoms): 3,453 to 3,669 s each on 16 vCPUs (AMD EPYC).", "RPBE single point of a bulk crystal, in VASP (3 atoms): 69 s on 16 vCPUs (AMD EPYC).", "PBEsol relaxation of a film, in VASP, which ended unfinished, 3 runs (13 atoms): 710 to 1,050 s each on 16 vCPUs (AMD EPYC).", "r²SCAN relaxation of a molecule, in VASP, 2 runs (2 atoms): 26 to 31 s each on 16 vCPUs (AMD EPYC).", "r²SCAN single point of a molecule, in VASP (2 atoms): 12 s on 16 vCPUs (AMD EPYC).", "PBEsol single point of a film, in VASP (12 atoms): 148 s on 16 vCPUs (AMD EPYC).", "PBEsol relaxation of a molecule, in VASP, 2 runs (2 atoms): 6 to 11 s each on 16 vCPUs (AMD EPYC, Intel Xeon).", "PBEsol single point of a molecule, in VASP (2 atoms): 7 s on 16 vCPUs (AMD EPYC).", "RPBE single point of a film, in VASP (12 atoms): 154 s on 16 vCPUs (AMD EPYC).", "RPBE relaxation of a molecule, in VASP, 2 runs (2 atoms): 6 to 25 s each on 16 vCPUs (AMD EPYC).", "RPBE single point of a molecule, in VASP (2 atoms): 8 s on 16 vCPUs (AMD EPYC)."]}